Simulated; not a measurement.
{"formula": "LaSiAs3", "space_group": "Pna2_1", "property": "elastic stiffness", "method": {"name": "r²SCAN, from the stresses under strains of about 1% with the atoms relaxed, at 0 K", "program": "dft", "known_error": "In our tests of r²SCAN on semiconductors and insulators without moments, the bulk modulus was typically 6% from the measured one (167 crystals), and the shear modulus 4%, mostly too high (57). The strained cells have tetrahedra with Blöchl's correction."}, "notes": ["The constants are the independent ones, in Voigt's notation, with x along a and y in the plane of a and b.", "The first three moduli are a polycrystal's, as Hill's means of Reuss's and Voigt's bounds, and they give the sound speeds and the Debye temperature. The hydrostatic bulk modulus is a single crystal's, in the limit of zero pressure. The minimum conductivity is Cahill's estimate of what vibrations alone would carry in the same solid fully disordered, at high temperature, and isn't the crystal's.", "An elastically stable crystal can still have unstable vibrations."], "caution": "The crystal's structure or ground state is in some doubt; see the notes after the results.", "structure": {"cell": {"a": 6.126, "b": 26.546, "c": 5.998}, "sites": [["La", "4a", 0.0185, 0.091, 0.0006], ["La", "4a", 0.0192, 0.4026, 0.5], ["Si", "4a", 0.0642, 0.7942, 0.0808], ["Si", "4a", 0.1101, 0.2916, 0.0789], ["As", "4a", 0.0128, 0.3736, 0.998], ["As", "4a", 0.0234, 0.7888, 0.4718], ["As", "4a", 0.0227, 0.1233, 0.4979], ["As", "4a", 0.0714, 0.2851, 0.4704], ["As", "4a", 0.1993, 0.5021, 0.2139], ["As", "4a", 0.2011, 0.5021, 0.7936]], "relaxed_in": "r²SCAN", "starting_structure": "a calculated one from the Materials Project"}, "values": {"bulk_modulus_GPa": 57.1, "shear_modulus_GPa": 37.2, "young_modulus_GPa": 91.7, "poisson_ratio": 0.23, "elastically_stable": true, "elastic_constants_GPa": {"C11": 102, "C12": 37.2, "C13": 13.3, "C22": 120, "C23": 28.5, "C33": 138, "C44": 32.7, "C55": 32.0, "C66": 32.3}, "density_g_per_cm3": 5.34, "hydrostatic_bulk_modulus_GPa": 56.7, "bulk_modulus_bounds_GPa": [56.7, 57.6], "shear_modulus_bounds_GPa": [36.2, 38.2], "universal_anisotropy_index": 0.28, "bulk_over_shear_modulus": 1.54, "young_moduli_along_x_y_z_GPa": [90.6, 102, 131], "linear_compressibilities_along_x_y_z_per_TPa": [7.32, 4.76, 5.54], "longitudinal_sound_speed_km_per_s": 4.47, "transverse_sound_speed_km_per_s": 2.64, "mean_sound_speed_km_per_s": 2.93, "debye_temperature_K": 300, "minimum_lattice_thermal_conductivity_W_per_m_K": 0.65}, "ground_state": {"method": "r²SCAN", "program": "dft", "energy_above_hull_meV_per_atom": 5, "magnetic_order": "none"}, "notes_on_the_results": {"notes": ["The remaining notes are on the crystal's structure and ground state.", "Learned potentials relaxed some other structures of this formula and put them higher, and DFT didn't calculate them, so one may still be lower.", "In r²SCAN, a gap as narrow as this crystal's is often half the real one, or less."]}, "run_times": {"this_property": ["r²SCAN relaxation in a fixed cell for the elastic constants, 7 runs (40 atoms, 300 k-points): from 2.0 min (3 steps) to 8.3 min (6 steps) on 16 vCPUs, summing to 37 min.", "r²SCAN single point for the elastic constants (40 atoms, 300 k-points): 82 s on 16 vCPUs (AMD EPYC).", "Together these used 10 vCPU-hours."]}}